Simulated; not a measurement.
{"formula": "CaBiF6", "space_group": "R-3", "property": "lattice thermal conductivity", "of": {"temperature_K": 300}, "method": {"name": "the phonons' Boltzmann equation with three-phonon, four-phonon and isotope scattering but none by spins, and wave-like tunnelling between branches, on forces from r²SCAN", "program": "The DFT code, phono3py 4.13 and FourPhonon 1.3, with our own scripts for the force constants", "known_error": "Our test against measurement left out runs that failed such a check."}, "notes": ["The crystal is taken as perfectly ordered, and any mixing of its elements on one kind of site, as in a solid solution, would usually lower the conductivity, and greatly if their masses differ widely.", "The forces are those of the ferromagnetic state that was calculated, at 0 K. Heat that the spins carry is left out, and so is their scattering of phonons. That scattering would lower the lattice's part, above all where the spins are disordered. In our test at 300 K, MnF₂, MnO and MnTe, and NiO and Fe₂O₃ with a U, came out at 0.7 to 1.4 times their measured conductivities, but Cr₂O₃ at 3.4 times.", "Wavevectors q are in the reciprocal axes of the conventional cell.", "The vibrations are calculated without spin–orbit coupling, which can shift them with such heavy atoms.", "The remaining notes are on the crystal's structure and ground state.", "r²SCAN can choose the wrong magnetic order, or give one to a crystal that really has none."], "caution": "Some of these results are doubtful; see the notes after them.", "values": {"conductivity_W_per_m_K": null}, "structure": {"cell": {"a": 5.602, "c": 15.62}, "sites": [["Ca", "3a", 0, 0, 0], ["Bi", "3b", 0, 0, 0.5], ["F", "18f", 0.0092, 0.3774, 0.247]], "relaxed_in": "r²SCAN", "starting_structure": "a calculated one from the Materials Project"}, "ground_state": {"method": "r²SCAN", "program": "dft", "energy_above_hull_meV_per_atom": 91, "magnetic_order": "ferromagnetic", "kind_of_order_is_decided_in_this_method": false}, "notes_on_the_results": {"notes": ["The conductivity isn't settled, since the fitted force constants miss the harmonic forces by 6.4%, where the limit is 5%. That is a failure of the fit, which in a magnet or a metal can come of the electrons changing their state as the atoms move.", "Its phonons' widths are on average 10.1% of their frequencies, where we trust this perturbation theory only up to 8%. The solution itself came to 1.39 W/(m K), as a mean over directions. That and the figures below may be far off, and count as no values. In our tests, crystals that were too anharmonic mostly came out at 0.4 to 0.9 times their measured conductivities, but CuI at 4 times. The force constants were fitted to the forces in 160 randomly displaced supercells, without the long-range forces of Born charges, which couldn't be calculated.", "By direction, the solution came to 1.27 W/(m K) in the plane of a and b, and 1.62 along c.", "The heat capacity is 2.09 MJ/(m³ K). In displacements as large as classical thermal motion's, the cubic forces are 26% of the harmonic ones. The strongest bonds set that figure, which says little of a loosely held atom. Over all the modes, most of which carry little heat, the phonons' widths are on average 10.1% of their frequencies. Four-phonon collisions make 25% of the scattering of those that carry the heat.", "Half of the heat is carried by phonons below 35 cm⁻¹, and nine tenths below 132, in a spectrum that reaches 504 and whose widest gap runs from 303 to 383. Half is carried by free paths of over 5.0 nm, in modes that hold 3.0% of the heat capacity. Half is carried by phonons that are faster than 2.1 km/s, and half by those that live longer than 2.3 ps. These medians follow whichever modes still carry the heat, so more scattering can raise them.", "By frequency, in steps of 20 cm⁻¹ from zero, the shares of the heat are 21, 38, 21, 3, 3, 3, 3, 2 and 1%, with 5% above 180. By branch, counted from the lowest at each wavevector, the first 6 carry 32, 31, 18, 1, 1 and 2%, and the other 18 together 14%.", "These are the 8 modes with the largest shares of the heat on this mesh of 1,089 wavevectors, each with its number of equivalent wavevectors, its frequency, speed and lifetime, and their joint share: branch 3 at q = (1/11, 0, 0), ×6, 18 cm⁻¹, 3.2 km/s, 10 ps, 2.9%; branch 2 at q = (1/11, 0, 0), ×6, 11 cm⁻¹, 2.4 km/s, 18 ps, 2.6%; branch 2 at q = (0, 1/11, 1/3), ×6, 14 cm⁻¹, 2.5 km/s, 14 ps, 2.4%; branch 1 at q = (1/11, 0, 0), ×6, 9 cm⁻¹, 2.1 km/s, 20 ps, 2.2%; branch 1 at q = (0, 1/11, 1/3), ×6, 11 cm⁻¹, 2.3 km/s, 15 ps, 2.1%; branch 2 at q = (1/11, 1/11, 1/3), ×6, 20 cm⁻¹, 2.9 km/s, 6.6 ps, 1.1%; branch 3 at q = (0, 0, 1/3), ×2, 21 cm⁻¹, 2.9 km/s, 11 ps, 1.1%; branch 3 at q = (1/11, 0, 1/3), ×6, 27 cm⁻¹, 2.7 km/s, 5.4 ps, 1.0%. The modes nearest Γ also stand for the longer waves that the mesh misses, so their shares, and those of the lowest frequencies, depend on the mesh. The four-phonon rates are sampled at random, so the lifetime and share of a mode that is scattered mostly that way can be far off.", "It would be 28% higher without four-phonon scattering, the same with one isotope of each element, and 2% lower by relaxation times, which treat every collision as resisting the flow. Tunnelling between modes gives 26% of it, or 0.36 W/(m K), which is left out of the shares of the heat above. Our own correction for the longest sound waves, which phono3py's mesh samples poorly, gives 5% of the conductivity. In grains of 100 nm, whose walls scatter every phonon, it is 1.30 W/(m K), or 94% as much. That includes 0.36 W/(m K) of tunnelling, which was calculated again with the walls' scattering added to the modes' widths. Of the heat in those grains, tunnelling aside, half is carried below 37 cm⁻¹ and nine tenths below 138, and the lowest three branches carry 79%. With tunnelling, the conductivity within such a grain is 1.20 W/(m K) along a, 1.20 along b and 1.48 along c. Tunnelling isn't calculated again for the mean values without four-phonon scattering and with one isotope of each element, but is held at 0.36 W/(m K).", "By the fitted force constants, the lowest optical mode at Γ is 87 cm⁻¹, with 100% of its kinetic energy on F; and the lowest mode of the waves that double the cell, at q = (0, 1/2, 1), is 21 cm⁻¹, with 67% of its kinetic energy on Bi and 23% on F. Under 40 cm⁻¹ the fit can be off by tens of cm⁻¹, and can hide a weak instability. A mode can be low because its atoms are heavy, so these shares needn't show which atom is held most loosely.", "At 300 K its phonons are strongly damped. Heat then also shifts their frequencies, which is left out, and can change the value by a third or more.", "A separate calculation of its harmonic spectrum, by frozen waves, found no imaginary mode at its own wavevectors.", "The remaining notes are on the crystal's structure and ground state.", "The magnetic order is undecided, since a rougher run with opposed spins, which are slight within the atomic spheres, ended near or below parallel spins and wasn't followed up.", "In r²SCAN, a gap as narrow as this crystal's is often half the real one, or less.", "By the formula's charges, its Bi has a partly filled s shell, so in the real crystal those ions may split into two valences, and have no moments. In our tests the lowest forms of BaBiO₃, SrBiO₃ and BiO₂ had two Bi sites and no moments."]}, "run_times": {"this_property": ["Drawing of randomly displaced supercells: 1 s on 4 vCPUs (AMD EPYC).", "r²SCAN single point, 174 runs (spin-polarised): from 14 s (24 atoms, 36 k-points) to 2.0 min (40 atoms, 72 k-points) on 16 vCPUs (Intel Xeon), summing to 2.0 h.", "PBEsol single point (8 atoms, 4×4×4 k-mesh, spin-polarised): 10 s on 4 vCPUs (Intel Xeon).", "PBEsol single point (8 atoms, 9×9×9 k-mesh, spin-polarised): 8 s on 16 vCPUs (AMD EPYC).", "PBEsol relaxation, 2 runs (8 atoms, 320 k-points, spin-polarised): 4 s (2 steps) and 11 s (8 steps) on 16 vCPUs (AMD EPYC).", "PBEsol single point with band energies, 5 runs (8 atoms, 9×9×9 k-mesh, spin-polarised): from 8 s (bands at 7 k-points) to 22 s (bands at 24 k-points) on 16 vCPUs, summing to 63 s.", "phono3py and FourPhonon, phonon Boltzmann transport with three-phonon scattering and randomly sampled four-phonon processes, after a fit of force constants to given forces (8 atoms, 1,089 three-phonon q-points): 3.0 min on 16 vCPUs (AMD EPYC).", "Together these used 33 vCPU-hours."]}}